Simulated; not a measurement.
{"formula": "Pb2ZrTiO6", "space_group": "I4mm", "property": "barrier to an ion's migration", "of": {"ion": "Pb", "charge": 2, "mechanism": "interstitial", "path": "the easiest"}, "method": {"name": "HSE06 in a supercell, on paths from nudged elastic bands in the learned potential PET-OMat", "program": "The DFT code, with UPET 0.3.1 and ASE 3.30 for the paths", "known_error": "In our tests on 21 barriers of charged defects in insulators, nearly all of them vacancies, HSE06 missed the measured one by 0.16 eV on average and was too low in 17, where r²SCAN missed by 0.13 eV."}, "notes": ["The barrier is the least energy, above the lowest form of one isolated interstitial, at which the hops that were found join into an endless path. The energy to make the interstitial, its binding to other defects, and zero-point motion are left out.", "Each energy has its own size correction, for the strain between the defect and its periodic copies, which the potential finds in a cell of 320 atoms.", "HSE06 samples the supercell's whole zone with one special k-point.", "Within one search, any second potential only recalculates the energies, with no atom moved, and its figures aren't given here.", "The search follows a limited number of forms and hops, and can miss a lower path.", "Fixed settings of the search for hops, unless a run says otherwise: BFGS relaxes the defect's forms to 0.015 eV/Å or for 150 steps, whichever comes first. A band starts with 5 to 9 images between its ends, and has springs of 1 eV/Å² and the improved tangent. FIRE moves it to 0.3 eV/Å or for 25 steps, and then, with its top image climbing and looser limits for the others, to 0.04 eV/Å or for 80 steps. A band that passes a resting place is split there. A top image that hasn't settled is then moved on its own, by BFGS. A hop is given up if its ends relax to other places, if over 0.12 eV/Å is left on its top image, or if an atom jumps over 2.2 Å between images. In a larger cell BFGS relaxes each form and saddle to 0.01 eV/Å or for 110 steps, with a saddle kept from moving along its band. Any band still running 120 minutes into the search is stopped, and so is any relaxation at 180 minutes.", "Fixed settings of DFT's correction of a hop: it takes up to 10 quasi-Newton steps, which start from the potential's force constants and move no atom over 0.2 Å. They end once the next is predicted to change the energy by under 0.02 eV, or 0.06 after the last that is allowed, and that change is added. A saddle whose first forces reach 0.15 eV/Å (rms) is also tested by a step off it, if any step is left. HSE06 takes its own such steps after the semilocal functional's, from that one's geometry and force constants wherever it has settled the cell.", "The values leave out spin–orbit coupling.", "The remaining notes are on the crystal's structure and ground state.", "The gap in r²SCAN is typically 20 to 30% too narrow, by our tests."], "caution": "The crystal's structure or ground state is in some doubt; see the notes after the results.", "values": {"barrier_eV": 0.02, "path_crosses_the_crystal": "along ⟨110⟩, or along a like direction in a separate row", "hops_calculated_in_DFT": [{"between": "form A and form A", "atoms_move_by_Å": [1.86, 1.86], "saddle_above_the_lowest_form_eV": 0.02}], "neighbours_of_the_ion_that_moves_farthest": {"at_the_limiting_saddle": "4 O at 2.27 to 2.43 Å, 1 more O at 2.92 Å and 2 Zr at 3.04 to 3.18 Å", "nearest_other_atom_there": "Pb at 2.75 Å", "nearest_O_there_had_they_not_moved": "1.98 to 2.41 Å"}, "size_correction_in_the_barrier_eV": -0.04, "by_the_learned_potential_alone": {"barrier_eV": 0.02, "energies_along_the_limiting_hop_without_size_correction_eV": [0.0, 0.02, 0.05, 0.06, 0.05, 0.03, 0.01], "limiting_hop_bows_by_Å": 0.1}}, "structure": {"cell": {"a": 5.679, "c": 8.428}, "sites": [["Pb", "4b", 0, 0.5, 0], ["Zr", "2a", 0, 0, 0.2235], ["Ti", "2a", 0, 0, 0.7208], ["O", "2a", 0, 0, 0.4527], ["O", "2a", 0, 0, 0.9351], ["O", "8c", 0.2427, 0.2427, 0.6829]], "relaxed_in": "r²SCAN", "starting_structure": "an ordered model of a disordered alloy, made by putting other elements into a structure from the Materials Project or the Crystallography Open Database and relaxing it with the learned potential PET-OMat"}, "ground_state": {"method": "r²SCAN", "program": "dft", "energy_above_hull_meV_per_atom": 31, "magnetic_order": "none"}, "notes_on_the_results": {"notes": ["The supercell has 80 atoms and repeats every 11.4 Å, with the crystal's lattice held. The interstitial is made by adding Pb²⁺, against a uniform background charge, so no polaron goes with it. The lattice is r²SCAN's, and HSE06's own could give another barrier. PET-MAD was tried first, but didn't reach the saddle of a hop that might decide the barrier. The potential has no notion of charge, so its own energies may be those of another charge.", "The potential's own values, the hops' lengths and the size corrections come from structures that the learned potential PET-OMat relaxed and DFT didn't. The potential was trained on PBE, and has no notion of charge.", "As the potential relaxes it, without DFT, the interstitial can rest in several forms. Form A is at (0.26, 0.30, 0.97), with 4 O at 2.29 to 2.48 Å and 2 Ti at 2.99 to 3.20 Å. Form B, which is 0.59 eV higher, is a pair of Pb atoms 2.74 Å apart, in place of one on a site of Pb.", "For comparison, r²SCAN by the DFT code puts the limiting saddle −0.02 eV above the same form of the interstitial, with the same correction for the cell's size, where HSE06 has 0.02.", "On the interstitial as r²SCAN had relaxed it, HSE06 found forces of 0.12 eV/Å (rms), and took 1 step, which moved atoms by up to 0.05 Å. On the saddle as r²SCAN had relaxed it, HSE06 found forces of 0.12 eV/Å (rms), and took 1 step, which moved atoms by up to 0.07 Å.", "HSE06's barrier was sought only for the easiest path. In the semilocal functional, the easiest path takes 0.02 eV, and joining hops into one network in all three directions takes 1.05 eV without a size correction, by a calculation that rests partly on structures which only the potential relaxed.", "The remaining notes are on the crystal's structure and ground state.", "Another structure of this formula, one from the Materials Project in space group P4mm, lies 10 meV per atom below the crystal."]}, "run_times": {"this_property": ["HSE06 single point, 5 runs: from 14 s (10 atoms, 75 k-points) to 64 s (81 atoms, 1 k-point, charged cell) on 16 vCPUs (AMD EPYC), summing to 4.5 min.", "The learned potential PET-MAD, relaxations and nudged elastic bands for an interstitial's hops (81 atoms, at least 23 paths, minima and saddles relaxed again with 321 atoms): 59 min on 16 vCPUs (Intel Xeon).", "The learned potential PET-OMat, relaxations and nudged elastic bands for an interstitial's hops (81 atoms, at least 7 paths, minima and saddles relaxed again with 321 atoms): 10 min on 16 vCPUs (Intel Xeon).", "The learned potential PET-OMat, finite-difference Hessian to precondition DFT's steps, 2 runs (81 atoms): 36 to 37 s each on 4 vCPUs (Intel Xeon).", "r²SCAN single point, 5 runs (81 atoms, 1 k-point, charged cell): 21 to 53 s each on 4 vCPUs, summing to 2.4 min.", "Together these used 20 vCPU-hours."]}}